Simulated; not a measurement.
{"formula": "Sr5Ru2N7", "space_group": "P-1", "property": "refractive index and optical absorption", "method": {"name": "r²SCAN by independent particles, moved to HSE06's gap, without excitons, local fields, phonons or spin–orbit coupling", "program": "dft", "known_error": "We have no test on magnets, and in our tests on 54 other crystals with direct gaps over 1.2 eV, it missed the refractive index measured below the gap by 3% on average."}, "notes": ["The onsets share the error of HSE06's gap. In our one test on a magnet of a 4d or 5d metal HSE06's gap was about 2 eV wider than the measured one, and in 44 magnetic insulators of 3d metals it missed by 0.7 eV on average.", "The remaining notes are on the crystal's structure and ground state.", "r²SCAN can choose the wrong magnetic order, or give one to a crystal that really has none."], "caution": "Some of these results are doubtful; see the notes after them.", "structure": {"cell": {"a": 6.425, "b": 9.229, "c": 9.117, "alpha": 114.58, "beta": 98.93, "gamma": 90.34}, "sites": [["Sr", "2i", 0.1004, 0.2094, 0.0905], ["Sr", "2i", 0.202, 0.4144, 0.8509], ["Sr", "2i", 0.2293, 0.0044, 0.4204], ["Sr", "2i", 0.3595, 0.5901, 0.3339], ["Sr", "2i", 0.3893, 0.8501, 0.7667], ["Ru", "2i", 0.0834, 0.3446, 0.4747], ["Ru", "2i", 0.3838, 0.778, 0.0855], ["N", "2i", 0.0468, 0.5474, 0.6546], ["N", "2i", 0.084, 0.8141, 0.5244], ["N", "2i", 0.1442, 0.6725, 0.0994], ["N", "2i", 0.2673, 0.9481, 0.0485], ["N", "2i", 0.3407, 0.2898, 0.4137], ["N", "2i", 0.4471, 0.1514, 0.7121], ["N", "2i", 0.4712, 0.3486, 0.0774]], "relaxed_in": "r²SCAN", "starting_structure": "a guess, made by putting other elements into another crystal's structure, and relaxing or resizing it with learned potentials"}, "values": {"refractive_index_at_long_wavelengths": 2.91, "electronic_permittivity": 8.46, "refractive_index_at_589_nm": 2.74, "refractive_index_at_589_nm_by_polarisation": {"at 39° from c": 2.37, "at 36° from b": 2.64, "at 45° from a": 3.18}, "birefringence_at_long_wavelengths": 0.435, "birefringence_at_589_nm": 0.805, "abbe_number": null, "onset_of_direct_absorption_at_1_per_μm_eV": 1.44, "onset_above_band_gap_eV": 0.07, "onset_of_direct_absorption_at_10_per_μm_eV": 1.6, "direct_absorption_at_589_nm_per_μm": 21, "efficiency_of_an_ideal_solar_cell_0.5_μm_thick_by_direct_absorption_percent": 30.8}, "ground_state": {"method": "r²SCAN", "program": "dft", "energy_above_hull_meV_per_atom": 0, "magnetic_order": "antiferromagnetic"}, "notes_on_the_results": {"notes": ["Every transition is moved up by 0.91 eV, which makes the least direct gap 1.43 eV, as in HSE06. The band gap in HSE06 is 1.38 eV, and without phonons nothing is absorbed between the two.", "The transition across r²SCAN's least direct gap is weak: its Kane energy 2|p|²/m is 0.03 eV, as a mean over polarisations. The first transition at that point whose mean Kane energy is 1 eV or more lies 2.93 eV higher.", "Some polarisation reaches 1 per μm at 1.43 eV, and at 1.54 eV all of them do, a spread of 0.11 eV. The first polarisation lies at 38° from b and the last at 52° from c, 87° apart.", "Up to 8 eV, the mean ε₂, smoothed by 0.1 eV, has peaks of 11 at 1.8 eV and 6.4 at 4.8 eV.", "Light of 589 nm lies above the direct gap, so the index there is the real part of a complex one, which we haven't tested and which can change fast with the wavelength. The mean index doesn't rise from 656 nm to 486, where it is 2.49 and 2.12, so it has no Abbe number.", "Sunlight (AM1.5G) offers 33.7 mA/cm² above the band gap of 1.38 eV, of which a film 500 nm thick on a mirror, with no reflection at its front, absorbs 31.0 by direct transitions. With only the radiative loss of a perfect absorber with that gap, a film's efficiency would be 30.8%. That is as uncertain as the absorption near the edge.", "The shift exceeds the gap that it corrects, so the strength of the absorption near the edge is uncertain. Where that absorption is strong, the index is uncertain too, even at long wavelengths. In a magnet one shift for all transitions is crude, and those within an ion's own shell, which colour many such crystals, are missing.", "HSE06 can hold up moments and open a false gap in a compound of a 4d or 5d metal that is really a metal, as many ruthenates and molybdates are.", "The remaining notes are on the crystal's structure and ground state.", "Without a U, the gap in r²SCAN of a compound with moments on an open d shell can be several times too narrow.", "The ground state leaves out spin–orbit coupling, which is strong on Ru, and can change or remove the moments, and with them the order and any gap."]}, "run_times": {"this_property": ["HSE06 single point with band energies (56 atoms, 6 k-points, bands at 10 k-points, spin-polarised): 3.2 min on 32 vCPUs (AMD EPYC).", "r²SCAN single point with independent-particle optics (56 atoms, 40 k-points, 333 empty bands, k·p interpolation between the k-points, spin-polarised): 1.8 h on 32 vCPUs (AMD EPYC).", "r²SCAN single point with independent-particle optics (56 atoms, 40 k-points, 1 k-point for the optics, 215 empty bands, spin-polarised): 6.4 min on 16 vCPUs (AMD EPYC).", "Together these used 61 vCPU-hours."]}}